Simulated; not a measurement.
{"formula": "TbOs2Si2", "space_group": "I4/mmm", "property": "Mössbauer parameters", "of": {"nucleus": "189Os"}, "method": {"name": "r²SCAN", "program": "our DFT code", "known_error": "These runs use's own PAW data, which differ from the ground state's."}, "notes": ["The parameters are for atoms at rest. Velocities are for the γ ray of 36.2 keV. The coupling is eQVzz, for the ground level's tabulated quadrupole moment Q of +860 mb (Stone, IAEA, INDC(NDS)-0833, 2021).", "The isomer shift is against a source of ¹⁸⁹Ir, from the density at the nucleus by a straight line that is fitted to the measured shifts of 5 sites. So few sites, none of them in an alloy, make the known error itself unsure, and three of them are complex ions, which we calculated in salts of our own choice. We haven't compared this nucleus's calculated couplings with measured ones. Any hyperfine field from the 4f moments of Tb is left out.", "Spin–orbit coupling is left out, which can move the gradients at and beside Os. In our tests it moved some heavy elements' by next to nothing, and Bi's in Bi₂Se₃ by over half.", "The remaining notes are on the crystal's structure and ground state.", "Tb is calculated as trivalent, with its 4f electrons held in the core, so their moment and levels are left out. Its PAW file is pslibrary's, regenerated with an added f projector that was set by agreement with VASP.", "The ground state's values with spin–orbit coupling are our DFT code's without it, plus the changes that VASP finds in r²SCAN, since our DFT code can't add it with our PAW files that hold 4f electrons in the core."], "values": {"sites": {"Os": {"isomer_shift_mm_per_s": 0.17, "quadrupole_coupling_mm_per_s": 12.78, "Vzz_1e21_V_per_m2": 17.9, "asymmetry": 0, "Vzz_axis": "along c"}}}, "structure": {"cell": {"a": 4.166, "c": 9.625}, "sites": [["Tb", "2a", 0, 0, 0], ["Os", "4d", 0, 0.5, 0.25], ["Si", "4e", 0, 0, 0.3701]], "relaxed_in": "r²SCAN", "starting_structure": "a measured one from the Crystallography Open Database"}, "ground_state": {"method": "r²SCAN", "program": "our DFT code", "energy_above_hull_meV_per_atom": 0, "magnetic_order_without_4f_moments": "none"}, "notes_on_the_results": {"notes": ["By Löwdin's projections in our DFT code, Os's d orbitals hold 7.27 electrons, and dxy + dx²−y² − (dxz + dyz)/2 − dz² is −0.18, with z along the axis of Vzz. These counts move charge from anions to cations, so they compare only between sites with like neighbours, and to about 0.03 electron. A positive imbalance makes Vzz more positive, but uneven p orbitals, which aren't counted, often outweigh it."]}, "run_times": {"this_property": ["Our DFT code, r²SCAN single point with electric field gradients (5 atoms, 4,800 k-points): 70 s on 4 vCPUs (Intel Xeon).", "Our DFT code, r²SCAN single point with electric field gradients on a coarser k-mesh as a check (5 atoms, 2,304 k-points): 26 s on 4 vCPUs (Intel Xeon).", "Our DFT code, r²SCAN single point (5 atoms, 1,125 k-points): 9 s on 4 vCPUs (AMD EPYC).", "Together these used 7.0 vCPU-minutes."]}}